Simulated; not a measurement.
{"formula": "Ba3Y2O6", "space_group": "I4/mmm", "property": "point defect", "of": {"defect": "K on Ba's site", "site": ["Ba", "4e", 0, 0, 0.1828]}, "method": {"name": "HSE06 supercell at one k-point, with the atoms held where r²SCAN left them after a search in PBEsol, and corrected for its size", "program": "VASP 6.6.1, with our DFT code for the band gap and the permittivities, and pydefect 0.10.1 for the correction", "known_error": "Only two deep acceptors' levels were checked, which were 0.06 and 0.13 eV deeper than measured; it binds localised holes less deeply than our study in r²SCAN, by up to 2 eV in the widest gaps."}, "notes": ["Charges from +1 to −1 were calculated, in a supercell of 55 atoms whose images lie 9.8 Å apart. There, at one mean-value k-point, away from Γ, VASP relaxed twelve defect structures with PBEsol, and then, with r²SCAN, the best at each charge that the defect held. A relaxation stops, often at its first step in the second functional, once it is predicted to gain under 4 meV more in the first or 8 meV in the second, and that gain is counted. One that runs out of steps may have up to 50 meV left. The size correction (after Kumagai and Oba) uses a static permittivity of 21 to 59 by axis. Of two sites it is on the one that is lowest at a charge of −1, by 0.36 eV in PBEsol. Its other charges were started only there, and on another site its levels may differ.", "This K has no valence electron left to give once the defect's charge is −1, so at +1 the further holes are on the host's atoms. Only the nearest neighbours are listed, so longer bonds may be left out.", "The remaining notes are on the crystal's structure and ground state.", "The gap in r²SCAN is typically 20 to 30% too narrow, by our tests."], "caution": "Some of these results are doubtful; see the notes after them.", "structure": {"cell": {"a": 4.374, "c": 21.475}, "sites": [["Ba", "2a", 0, 0, 0], ["Ba", "4e", 0, 0, 0.1828], ["Y", "4e", 0, 0, 0.3987], ["O", "4e", 0, 0, 0.3001], ["O", "8g", 0, 0.5, 0.0826]], "relaxed_in": "r²SCAN", "starting_structure": "a calculated one from the Materials Project"}, "values": {"host_band_gap_eV": 3.99, "stable_charges": null, "transition_levels": [{"charges": "+1/-1", "above_valence_band_eV": null, "below_conduction_band_eV": null}]}, "ground_state": {"method": "r²SCAN", "program": "our DFT code", "energy_above_hull_meV_per_atom": 48, "magnetic_order": "none"}, "notes_on_the_results": {"notes": ["VASP then ran HSE06 on three of the defect's structures and on the perfect cell, with the atoms held. Those are the states that were stable in r²SCAN or might become so, and the hybrid hasn't tested any other charge. The valence-band top is the perfect cell's highest level, moved by r²SCAN's step from its k-point to the true top, and the gap of 4.0 eV is HSE06's by our DFT code.", "As the Fermi level rises through the gap, the defect's charge seems to go from +1 to −1. (+1/−1) isn't settled: at a charge of 0, the study in r²SCAN, with self-interaction taken out, traps its hole, and the hybrid binds it less than that study does, and by under 0.6 eV if at all, on a structure from that study. Whatever that state's energy, the charges +1 and −1 cross 0.62 eV above the valence-band top and 3.36 eV below the conduction-band bottom, so the acceptor level is at least that deep. The charge of +1 may not be stable at all, since the state at a charge of 0 may lie lower.", "Counting from the valence-band top, the study from r²SCAN's energies, in the same gap, has (+1/0) unsettled at 0.35 eV; (0/−1) at 0.63 eV. That study's energy at a charge of 0 isn't plain r²SCAN's, whose self-interaction tends to spread a carrier. The trapped hole's energy is taken from its orbital, as calculated in the same structure without that carrier.", "At a charge of −1, it has 5 O at 2.65 to 3.10 Å, where Ba had 5 O at 2.52 to 3.07 Å. At a charge of +1, it has 8 O at 2.86 to 3.33 Å and 1 Y at 3.49 Å, where Ba had 8 O at 2.52 to 3.11 Å and 1 Y at 3.55 Å, and 2 O atoms have moved 1.0 to 1.1 Å off their sites, and two O have formed a bond of 1.52 Å.", "At a charge of +1, HSE06 leaves a force of 0.8 eV/Å, net of any in the perfect cell, on an atom, so that state might gain up to some tenths of an eV by relaxing. With self-interaction taken out, the study in r²SCAN traps a hole 0.63 eV from the valence-band top, at a charge of 0. Methods can differ by half an eV or more on such a carrier, even on one structure.", "These further numbers aren't settled. A state at a charge of 0 isn't counted, since a carrier is bound less than in r²SCAN with its self-interaction taken out. If it is counted, then by HSE06's own states, at +1, 0 and −1, the metastable (0/−1) lies 0.30 eV above the valence-band top.", "HSE06 often makes so wide a gap too narrow, by a few tenths of an eV or, in the widest, by over 2 eV, so levels may lie further from one edge or both than is given, and one just inside the true gap may be missed.", "The remaining notes are on the crystal's structure and ground state.", "Learned potentials relaxed some other structures of this formula and put them higher, and DFT didn't calculate them, so one may still be lower."]}, "run_times": {"this_property": ["Our DFT code, r²SCAN single point (11 atoms, 64 k-points): 3 s on 4 vCPUs (AMD EPYC 9R45).", "Our DFT code, HSE06 single point (11 atoms, 64 k-points): 11 min on 16 vCPUs (AMD EPYC).", "Our DFT code, r²SCAN single point with band energies (11 atoms, 147 k-points, bands at 4 k-points): 9 s on 4 vCPUs (AMD EPYC).", "Our DFT code, r²SCAN DFPT Γ-point phonons, permittivity and Born charges with their ground state (11 atoms, 72 k-points, further k-points of its own for the field's response): 20 s on 16 vCPUs (AMD EPYC).", "pydefect, finite-size charge corrections, 25 runs: 2 to 6 s each on 4 vCPUs (AMD EPYC), summing to 81 s.", "Its runs, timed or not, include those on the perfect crystal, and the semilocal search for the defect's structures."]}}